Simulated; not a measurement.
{"formula": "Nb8Sn", "space_group": "I4/mmm", "property": "relaxed structure and formation energy", "method": {"name": "r²SCAN", "program": "dft", "known_error": "On alloys and other crystals with few anions or none in our tests, it missed measured formation enthalpies by 0.05 eV per atom and volumes by 1.5% on average. Its competing phases and elements may have used any of our builds. Put on one zero, their energies agreed within 0.13 meV per atom in nine of ten, but about one magnetic run in fifty ended in another state."}, "notes": ["A learned potential took the relaxation's first steps, and DFT finished it. No distortion of lower symmetry was looked for, except any that an order of spins or orbitals brings, so the crystal may be unstable against one.", "The values with spin–orbit coupling rest on a further run, with no atom moved. All the others leave it out.", "The hull is built from a list of measured and predicted phases of these elements, in the same method. Most of those were relaxed by a learned potential and then loosely by DFT, which in a few left the potential's cell as it was.", "In our tests the cohesive energies of 22 transition metals missed by 0.4 eV per atom on average, and a compound carries its elements' errors in proportion.", "The states at the Fermi level are averaged over about 0.1 eV.", "A label such as Nb1 counts that element's sites, in the structure's order.", "The formation energy is relative to bcc Nb and grey Sn.", "Our list of phases has no other structure of this formula, so none was compared.", "r²SCAN puts grey tin, the reference for Sn, about 0.1 eV per atom too far below white tin, the metal (against the real difference in Mehl et al., arXiv:2010.07168). So a metal's formation energy can be about 0.1 eV too high for each Sn atom, as our fit to measured intermetallics also finds, with a wide scatter. That changes its energy above the hull only where elemental Sn is a competing phase."], "values": {"formation_energy_eV_per_atom": -0.049, "energy_above_hull_meV_per_atom": 51, "cohesive_energy_eV_per_atom": 6.13, "band_gap_eV": 0.0, "states_at_fermi_level_per_eV_per_atom": 1.11, "unenhanced_sommerfeld_coefficient_mJ_per_K2_per_mol_of_atoms": 2.62, "density_g_per_cm3": 8.61, "volume_Å3_per_atom": 18.46, "magnetic_order": "none", "formation_energy_with_spin_orbit_eV_per_atom": -0.05, "band_gap_with_spin_orbit_eV": 0.0, "states_at_fermi_level_with_spin_orbit_per_eV_per_atom": 1.11, "dimensions_of_bonding": 3, "is_polar": false, "nearest_neighbours_Å": {"Nb–Nb": 2.79, "Nb–Sn": 2.93}, "neighbours": {"Nb1": "12 Nb (6 at 2.79 to 2.89 and 6 at 3.26 to 3.39 Å) and 2 Sn at 2.93 Å", "Nb2": "13 Nb (8 at 2.87 to 2.89 and 5 at 3.26 to 3.39 Å) and 1 Sn at 3.31 Å", "Sn": "12 Nb (8 at 2.93 and 4 at 3.31 Å) and 2 Sn at 3.39 Å"}, "lowest_mixture_of_other_formulas": [{"formula": "Nb", "share_of_atoms": 0.556}, {"formula": "Nb3Sn", "space_group": "Pm-3n", "share_of_atoms": 0.444, "formation_energy_eV_per_atom": -0.226, "structure_is_from": "the Materials Project"}], "energy_above_that_mixture_meV_per_atom": 51}, "structure": {"cell": {"a": 9.898, "c": 3.392}, "sites": [["Nb", "8h", 0.3292, 0.3292, 0], ["Nb", "8i", 0.3346, 0, 0], ["Sn", "2a", 0, 0, 0]], "relaxed_in": "r²SCAN", "before_relaxation": {"source": "a calculated one from the Alexandria database", "space_group": "I4/mmm", "cell": {"a": 9.947, "c": 3.395}, "sites": [["Nb", "8h", 0.3292, 0.3292, 0], ["Nb", "8i", 0.3349, 0, 0], ["Sn", "2a", 0, 0, 0]]}}, "notes_on_the_results": {"notes": ["The relaxed crystal is itself among the listed phases, one from Alexandria.", "No lower state came from starting with parallel or opposed spins."]}, "run_times": {"relaxation_and_ground_state": ["The learned potential PET-MAD, first guess at the structure, which DFT may not use (9 atoms): 13 s on 4 vCPUs (AMD EPYC).", "r²SCAN single point, 15 runs: from 7 s (9 atoms, 192 k-points, light settings) to 28 s (9 atoms, 192 k-points, spin-polarised, light settings) on 4 vCPUs (AMD EPYC), summing to 4.2 min.", "r²SCAN single point, 2 runs (18 atoms, 96 k-points, spin-polarised, light settings): 6 to 18 s each on 16 vCPUs (AMD EPYC).", "r²SCAN relaxation (9 atoms, 375 k-points, 6 steps): 9 s on 16 vCPUs (AMD EPYC).", "r²SCAN single point with band energies (9 atoms, 375 k-points, bands at 134 k-points): 7 s on 16 vCPUs (AMD EPYC).", "r²SCAN single point with density of states (9 atoms, 135 k-points, 1,080-point k-mesh for the density of states): 19 s on 4 vCPUs (AMD EPYC).", "r²SCAN+SOC single point with density of states (9 atoms, 135 k-points, 1,080-point k-mesh for the density of states): 17 s on 16 vCPUs (AMD EPYC).", "Together these used 34 vCPU-minutes."]}}